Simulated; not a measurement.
{"formula": "Ac2CuP2O", "space_group": "C2/m", "property": "spin–orbit splittings at the band edges", "method": {"name": "r²SCAN with spin–orbit coupling", "program": "dft", "known_error": "In our tests on 11 semiconductors with no atom heavier than tellurium, r²SCAN's split-off energies were typically 5% under the measured ones (in Carrier and Wei, arXiv:cond-mat/0403409), while its gaps are usually too narrow, and its spin splittings have had only one test against measurement (Sakano et al., arXiv:1205.3005)."}, "notes": ["The bands, and so the gap, were made self-consistent with spin–orbit coupling, with no atom moved.", "The crystal has an inversion, which with time reversal keeps every level twofold, so no band's spins are split.", "Coordinates of k are in the reciprocal axes of the conventional cell.", "The remaining notes are on the crystal's structure and ground state.", "r²SCAN puts Cu's and Ag's filled d levels too high, so such a compound's gap is typically 0.6 to 1.1 eV too narrow, and can close."], "structure": {"cell": {"a": 15.613, "b": 4.236, "c": 10.321, "beta": 128.99}, "sites": [["Ac", "4i", 0.1265, 0, 0.4496], ["Ac", "4i", 0.1733, 0, 0.1118], ["Cu", "4i", 0.4073, 0, 0.1937], ["P", "4i", 0.1414, 0, 0.7727], ["P", "4i", 0.4686, 0, 0.8671], ["O", "4i", 0.2754, 0, 0.4212]], "relaxed_in": "r²SCAN", "starting_structure": "a guess, made by putting other elements into another crystal's structure, and relaxing or resizing it with learned potentials"}, "values": {"r²SCAN_gap_without_the_coupling_eV": 0.15, "r²SCAN_gap_with_the_coupling_eV": 0.16, "valence_top_at": "near k = (0.19, 0, 0.09)", "conduction_bottom_at": "near k = (0.35, 0, −0.43)", "valence_spin_splitting_meV": 0, "valence_spin_splitting_coefficient_α_eV_Å": 0, "conduction_spin_splitting_meV": 0, "conduction_spin_splitting_coefficient_α_eV_Å": 0}, "ground_state": {"method": "r²SCAN", "program": "dft", "energy_above_hull_meV_per_atom": 0, "magnetic_order": "none"}, "notes_on_the_results": {"notes": ["Without the coupling, neither edge is a threefold level that lies clear of the other bands, so no split-off energy is given."]}, "run_times": {"this_property": ["r²SCAN+SOC single point with band energies (12 atoms, 60 k-points, with a search for the band edges over many further k-points): 4.5 min on 16 vCPUs (AMD EPYC)."]}}